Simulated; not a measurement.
{"formula": "LiHoSn", "space_group": "P6_3mc", "property": "plasma frequency and Fermi velocity", "method": {"name": "r²SCAN", "program": "Our DFT code and BoltzTraP2 26.3.1", "known_error": "In our tests on 28 metals, its plasma frequencies missed the measured ones by 13% in the median and were mostly too high, most of all in the magnets Fe and FeSn, at 1.7 and 2.6 times the measured."}, "notes": ["BoltzTraP2 interpolated the bands from 4004 irreducible k-points. The sums over the Fermi surface are at 300 K, without spin–orbit coupling. The plasma frequency is Drude's, unscreened. All electrons are taken to have one mean free path λ, which isn't calculated. Correlations that make electrons heavier are left out.", "The remaining notes are on the crystal's structure and ground state.", "Ho is calculated as trivalent, with its 4f electrons held in the core, so their moment and levels are left out. Its PAW file is pslibrary's, regenerated with an added f projector that was set by agreement with VASP.", "The ground state's values with spin–orbit coupling are our DFT code's without it, plus the changes that VASP finds in r²SCAN, since our DFT code can't add it with our PAW files that hold 4f electrons in the core."], "structure": {"cell": {"a": 9.292, "c": 7.298}, "sites": [["Li", "2b", "1/3", "2/3", 0], ["Li", "6c", 0.1668, 0.8332, 0.3822], ["Ho", "2a", 0, 0, 0.1733], ["Ho", "6c", 0.4883, 0.5117, 0.6794], ["Sn", "2b", "1/3", "2/3", 0.4143], ["Sn", "6c", 0.1667, 0.8333, 0.9431]], "relaxed_in": "r²SCAN", "starting_structure": "a calculated one from the Materials Project"}, "values": {"plasma_frequency_eV": 1.84, "rms_fermi_velocity_1e5_m_per_s": 4.02, "resistivity_times_mean_free_path_1e-16_ohm_m2": 62.8, "lowest_plasma_frequency_eV": 1.64, "highest_plasma_frequency_eV": 1.93, "resistivity_times_mean_free_path_along_best_axis_1e-16_ohm_m2": 59.6, "resistivity_times_mean_free_path_along_worst_axis_1e-16_ohm_m2": 70.4}, "ground_state": {"method": "r²SCAN", "program": "our DFT code", "energy_above_hull_meV_per_atom": 0, "magnetic_order_without_4f_moments": "none"}, "notes_on_the_results": {"notes": ["The plasma frequency is 1.93 eV in the ab plane and 1.64 along c, with a root mean square of 1.84. On their own k-mesh, these sums have 0.18 states per eV and atom at the Fermi level.", "The resistivity times λ is 59.6 × 10⁻¹⁶ Ω m² in the ab plane and 70.4 along c, with a harmonic mean of 62.8."]}, "run_times": {"this_property": ["Our DFT code, r²SCAN single point with band energies, 16 runs (24 atoms, 150 k-points): from 19 s (bands at 20 k-points) to 4.6 min (bands at 1,335 k-points) on 16 vCPUs (AMD EPYC), summing to 34 min.", "BoltzTraP2, band interpolation and Boltzmann transport, 6 runs (24 atoms, 6 bands): from 3 s (20 irreducible k-points) to 26 s (1,520 irreducible k-points) on 4 vCPUs (AMD EPYC), summing to 51 s.", "BoltzTraP2, band interpolation and Boltzmann transport (24 atoms, 6 bands, 4,004 irreducible k-points): 91 s on 32 vCPUs (Intel Xeon).", "Together these used 9.9 vCPU-hours."]}}